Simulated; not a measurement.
{"formula": "BiAsO4", "space_group": "Cmcm", "property": "refractive index and optical absorption", "method": {"name": "r²SCAN by independent particles, moved to HSE06's gap, without excitons, local fields, phonons or spin–orbit coupling", "program": "dft", "known_error": "In our tests on 54 crystals with direct gaps over 1.2 eV, it missed the refractive index measured below the gap by 3% on average, while Abbe numbers were about a quarter too high, and absorption near the edge was often only half the measured."}, "notes": ["If p, d or f levels of Bi form a band edge, spin–orbit coupling mixes them, which can brighten a weak or forbidden transition, though not one that parity forbids.", "The onsets share the error of HSE06's gap. In our tests on 56 compounds of Tl, Pb or Bi, HSE06 without spin–orbit coupling missed the measured gap by 0.5 eV on average, and was usually too wide.", "Coordinates of k are in the reciprocal axes of the conventional cell.", "The remaining notes are on the crystal's structure and ground state.", "With spin–orbit coupling a gap in r²SCAN is usually too narrow, so it needn't be nearer the real one than the gap without."], "caution": "Some of these results are doubtful; see the notes after them.", "structure": {"cell": {"a": 7.18, "b": 6.684, "c": 7.36}, "sites": [["Bi", "4c", 0, 0.115, 0.25], ["As", "4c", 0, 0.6516, 0.25], ["O", "8f", 0, 0.1791, 0.5762], ["O", "8g", 0.1874, 0.502, 0.25]], "relaxed_in": "r²SCAN", "starting_structure": "a calculated one from the Alexandria database"}, "values": {"refractive_index_at_long_wavelengths": 2.01, "electronic_permittivity": 4.06, "refractive_index_at_589_nm": 2.07, "refractive_index_at_589_nm_by_polarisation": {"along a": 2.08, "along b": 2.09, "along c": 2.03}, "birefringence_at_long_wavelengths": 0.061, "birefringence_at_589_nm": 0.062, "abbe_number": 28, "onset_of_direct_absorption_at_1_per_μm_eV": 5.0, "onset_above_band_gap_eV": 0.22, "onset_of_direct_absorption_at_10_per_μm_eV": 5.13, "direct_absorption_at_589_nm_per_μm": 0, "efficiency_of_an_ideal_solar_cell_0.5_μm_thick_by_direct_absorption_percent": 0.0}, "measured": ["Measured on BiAsO4 (tetrarooseveltite, scheelite type, I41/a): refractive index 2.2 (at 589 nm, mean index).", "Measured on BiAsO4 (β, I41/a): refractive index 2.2 (at 589 nm, only one index listed)."], "ground_state": {"method": "r²SCAN", "program": "dft", "energy_above_hull_meV_per_atom": 12, "magnetic_order": "none"}, "notes_on_the_results": {"notes": ["Every transition is moved up by 0.80 eV, which makes the least direct gap 4.98 eV, as in HSE06. The band gap in HSE06 is 4.77 eV, and without phonons nothing is absorbed between the two.", "The transition across r²SCAN's least direct gap, at a point near k = (0.49, 0.5, 0.37), is weak: its Kane energy 2|p|²/m is 0.60 eV, as a mean over polarisations (0.00 along a, 0.00 along b and 1.8 along c). The first transition at that point whose mean Kane energy is 1 eV or more lies 0.13 eV higher.", "The polarisations' onsets lie close together: their spread, from where one reaches 1 per μm to where all do, is 0.06 eV.", "Up to 12 eV, the mean ε₂, smoothed by 0.1 eV, has peaks of 4.2 at 5.7 eV and 6.4 at 7.1 eV.", "Spin–orbit coupling, which is left out, narrows the least direct gap by 0.65 eV, and may move the onsets by as much.", "The remaining notes are on the crystal's structure and ground state.", "The crystal lies 12 meV per atom above another structure of this formula, a measured one (COD 9011234) in space group P2_1/c.", "Without spin–orbit coupling, a wide gap in r²SCAN of an oxide of Bi is typically within about 10% of the measured edge of absorption."]}, "run_times": {"this_property": ["HSE06 single point with band energies (12 atoms, 32 k-points, bands at 2 k-points): 15 s on 16 vCPUs (Intel Xeon).", "r²SCAN single point with independent-particle optics (12 atoms, 108 k-points, 92 bands, k·p interpolation between the k-points): 64 s on 4 vCPUs (Intel Xeon).", "r²SCAN single point with independent-particle optics (12 atoms, 108 k-points, 1 k-point for the optics, 22 empty bands): 19 s on 4 vCPUs (Intel Xeon).", "Together these used 9.5 vCPU-minutes."]}}